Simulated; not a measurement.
{"formula": "Sc11Nb3O24", "space_group": "P1", "property": "point defect", "of": {"defect": "Er on Sc's site", "site": ["Sc", "1a", 0.1776, 0.3567, 0.8835]}, "method": {"name": "HSE06 supercell at one k-point, with the atoms held where r²SCAN left them after a search in PBEsol, and corrected for its size, with the 4f electrons of Er held in the core, as many as Er³⁺ has", "program": "VASP 6.6.1, with our DFT code for the band gap and the permittivities, and pydefect 0.10.1 for the correction", "known_error": "This sort of defect wasn't checked systematically, but donors' levels deeper than 0.1 eV were 0.3 eV from measured ones on average, and anion vacancies' 0.5 eV; any level at which the 4f shell of Er gains or loses an electron is missing, and so is any charge that needs one."}, "notes": ["The 4f electrons of Er are held in the core, so any band edge, level or trapping that they would bring is left out.", "An electron that might trap itself beside it wasn't sought. This Er has no valence electron left to give once the defect's charge is 0, so at +2 the further holes are on the host's atoms. Only the nearest neighbours are listed, so longer bonds may be left out.", "In such a compound of Nb, HSE06's gap may be too wide as well as too narrow, and the levels' depths err with it.", "The remaining notes are on the crystal's structure and ground state.", "In a wide-gap oxide of Ti, V, Nb, Ta, Mo or W, the gap in r²SCAN is typically 0 to 15% below the measured edge of absorption, by our tests."], "caution": "Some of these results are doubtful; see the notes after them.", "structure": {"cell": {"a": 7.866, "b": 7.887, "c": 7.921, "alpha": 71.33, "beta": 72.25, "gamma": 72.31}, "sites": [["Sc", "1a", 0, 0, 0], ["Sc", "1a", 0.02, 0.7955, 0.6767], ["Sc", "1a", 0.1776, 0.3567, 0.8835], ["Sc", "1a", 0.2123, 0.1602, 0.5556], ["Sc", "1a", 0.3159, 0.971, 0.2177], ["Sc", "1a", 0.4994, 0.4954, 0.4864], ["Sc", "1a", 0.5347, 0.2833, 0.176], ["Sc", "1a", 0.6789, 0.8613, 0.3817], ["Sc", "1a", 0.7099, 0.6495, 0.0634], ["Sc", "1a", 0.8231, 0.4649, 0.7112], ["Sc", "1a", 0.8914, 0.1789, 0.3511], ["Nb", "1a", 0.0995, 0.5815, 0.2858], ["Nb", "1a", 0.3928, 0.6759, 0.8419], ["Nb", "1a", 0.6062, 0.0791, 0.7762], ["O", "1a", 0.0194, 0.2416, 0.7842], ["O", "1a", 0.0208, 0.3498, 0.4033], ["O", "1a", 0.0982, 0.1642, 0.1095], ["O", "1a", 0.1123, 0.9897, 0.4583], ["O", "1a", 0.1904, 0.8041, 0.1544], ["O", "1a", 0.2032, 0.8935, 0.7818], ["O", "1a", 0.2502, 0.5063, 0.0333], ["O", "1a", 0.2794, 0.5882, 0.6887], ["O", "1a", 0.3298, 0.4332, 0.3643], ["O", "1a", 0.3787, 0.2137, 0.6912], ["O", "1a", 0.4371, 0.0641, 0.3713], ["O", "1a", 0.4749, 0.1511, 0.0073], ["O", "1a", 0.52, 0.7443, 0.285], ["O", "1a", 0.5157, 0.8382, 0.8952], ["O", "1a", 0.588, 0.6626, 0.6169], ["O", "1a", 0.6056, 0.4887, 0.9466], ["O", "1a", 0.6918, 0.3027, 0.6441], ["O", "1a", 0.6911, 0.4024, 0.2686], ["O", "1a", 0.742, 0.9841, 0.5552], ["O", "1a", 0.7774, 0.0793, 0.1919], ["O", "1a", 0.8303, 0.9384, 0.8685], ["O", "1a", 0.8809, 0.7072, 0.1903], ["O", "1a", 0.9333, 0.5636, 0.8676], ["O", "1a", 0.9698, 0.6586, 0.5079]], "relaxed_in": "r²SCAN", "starting_structure": "a calculated one from the Materials Project"}, "values": {"host_band_gap_eV": 4.8, "stable_charges": null, "transition_levels": [{"charges": "+2/0", "above_valence_band_eV": null, "below_conduction_band_eV": null}]}, "ground_state": {"method": "r²SCAN", "program": "our DFT code", "energy_above_hull_meV_per_atom": 8, "magnetic_order": "none"}, "notes_on_the_results": {"notes": ["Charges from +2 to −2 were calculated, in a supercell of 114 atoms whose images lie 9.3 Å apart. There, at one mean-value k-point, away from Γ, VASP relaxed 18 defect structures with PBEsol, and then, with r²SCAN, the best at each charge that the defect held. A relaxation stops, often at its first step in the second functional, once it is predicted to gain under 4 meV more in the first or 8 meV in the second, and that gain is counted. One that runs out of steps may have up to 50 meV left. The size correction (after Kumagai and Oba) uses a static permittivity of 25 to 35 by axis. Of three sites it is on the one that is lowest at a charge of 0, by 0.02 and 0.10 eV in PBEsol. Its other charges were started only there, and on another site its levels may differ. Of the eleven sites that Sc has, only three were calculated.", "VASP then ran HSE06 on three of the defect's structures and on the perfect cell, with the atoms held. Those are the states that were stable in r²SCAN or might become so, and the hybrid hasn't tested any other charge. The valence-band top is the perfect cell's highest level, moved by r²SCAN's step from its k-point to the true top, and the gap of 4.8 eV is HSE06's by our DFT code.", "The study in r²SCAN has these doubts. A hole traps itself beside it by 0.65 eV, and in the perfect crystal by 0.62 eV, so the defect hardly binds it, and the energy and levels at a charge of +1 aren't counted. Whether a charge more positive than 0 is stable isn't known, since that turns on an energy that this method can't give. The hybrid ran only on its structures, so a level beside a charge of +1 isn't settled here either.", "As the Fermi level rises through the gap, the defect's charge seems to go from +2 to 0. (+2/0) isn't settled, and came out 0.54 eV above the valence-band top and 4.26 eV below the conduction-band bottom. It takes more than one electron at once, but there the charge +1 lies 0.04 eV higher, so near that a negative U isn't shown. No negative state was found to be stable in the gap.", "Counting from the valence-band top, the study from r²SCAN's energies, in the same gap, has (+2/+1) unsettled at 0.18 eV; (+1/0) at 0.65 eV. That study's energy at a charge of +1 isn't plain r²SCAN's, whose self-interaction tends to spread a carrier. The trapped hole's energy is taken from its orbital, as calculated in the same structure without that carrier. Not all of that study's levels are settled.", "At a charge of 0, it has 7 O at 2.12 to 2.46 Å, where Sc had 6 O at 2.01 to 2.20 Å. At a charge of +2, it has 7 O at 2.13 to 2.38 Å, where Sc had 6 O at 2.01 to 2.20 Å, and lies 0.3 Å off the site, and two O have formed a bond of 1.53 Å.", "At a charge of +2, HSE06 leaves a force of 0.8 eV/Å, net of any in the perfect cell, on an atom, so that state might gain up to some tenths of an eV by relaxing. With self-interaction taken out, the study in r²SCAN traps a hole 0.65 eV from the valence-band top, at a charge of +1. Methods can differ by half an eV or more on such a carrier, even on one structure."]}, "run_times": {"this_property": ["Our DFT code, r²SCAN single point (38 atoms, 3×3×3 k-mesh): 71 s on 4 vCPUs (AMD EPYC).", "Our DFT code, HSE06 single point with band energies (38 atoms, 12 k-points, bands at 3 k-points): 5.1 min on 16 vCPUs (Intel Xeon).", "Our DFT code, r²SCAN single point with band energies (38 atoms, 60 k-points, bands at 4 k-points): 29 s on 16 vCPUs (AMD EPYC).", "Our DFT code, r²SCAN DFPT Γ-point phonons, permittivity and Born charges with their ground state (38 atoms, 3×3×3 k-mesh, further k-points of its own for the field's response): 4.9 min on 16 vCPUs (AMD EPYC).", "pydefect, finite-size charge corrections, 23 runs: 2 to 6 s each on 4 vCPUs, summing to 77 s.", "Its runs, timed or not, include those on the perfect crystal, and the semilocal search for the defect's structures."]}}